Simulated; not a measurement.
{"formula": "C13H13Cl2NO", "space_group": "P2_1", "property": "electric field gradients and quadrupole couplings", "method": {"name": "r²SCAN+rVV10", "program": "dft", "known_error": "In our tests on 74 crystals, 83 quadrupole couplings of various elements lay typically 10% from the measured ones, and within 25% four times in five, though small ones can be far off."}, "notes": ["The gradients are for atoms at rest. Vzz is the tensor's principal value of largest size. A coupling is the size of eQVzz/h, for the isotope's tabulated quadrupole moment Q (Stone, IAEA, INDC(NDS)-0833, 2021). A site's number counts its element's sites in the structure's order.", "Our tests had no ²H, and no ¹⁴N in a molecule. Where water or a CH₃, NH₃ or NH₄ group turns, a measured coupling is an average, and can be far smaller.", "The remaining notes are on the crystal's structure and ground state.", "In a crystal of molecules, the gap in r²SCAN+rVV10 was typically 35 to 45% narrower than by G₀W₀ in our tests."], "caution": "Some of these results are doubtful; see the notes after them.", "structure": {"cell": {"a": 10.347, "b": 5.466, "c": 10.83, "beta": 105.37}, "sites": [["C", "2a", 0.0179, 0, 0.228], ["C", "2a", 0.0302, 0.3977, 0.3892], ["C", "2a", 0.0917, 0.793, 0.6728], ["C", "2a", 0.1006, 0.5946, 0.7548], ["C", "2a", 0.1424, 0.0968, 0.2922], ["C", "2a", 0.1482, 0.3021, 0.3708], ["C", "2a", 0.2812, 0.4217, 0.4298], ["C", "2a", 0.3019, 0.1158, 0.1679], ["C", "2a", 0.3528, 0.8896, 0.9913], ["C", "2a", 0.368, 0.3542, 0.2325], ["C", "2a", 0.3881, 0.306, 0.376], ["C", "2a", 0.3924, 0.9575, 0.1138], ["C", "2a", 0.475, 0.3841, 0.7999], ["H", "2a", 0.033, 0.5574, 0.4491], ["H", "2a", 0.1962, 0.5163, 0.8047], ["H", "2a", 0.2106, 0.1541, 0.0929], ["H", "2a", 0.2561, 0.9447, 0.9304], ["H", "2a", 0.2739, 0.618, 0.4098], ["H", "2a", 0.3076, 0.3993, 0.534], ["H", "2a", 0.3034, 0.5123, 0.2006], ["H", "2a", 0.4163, 0.7773, 0.9492], ["H", "2a", 0.4152, 0.5441, 0.7594], ["H", "2a", 0.4186, 0.2733, 0.8514], ["H", "2a", 0.4626, 0.3877, 0.2093], ["H", "2a", 0.489, 0.3459, 0.4346], ["H", "2a", 0.4885, 0.28, 0.7181], ["O", "2a", 0.3702, 0.0431, 0.3832], ["N", "2a", 0.2619, 0.9883, 0.2739], ["Cl", "2a", 0.0109, 0.7619, 0.1203], ["Cl", "2a", 0.2373, 0.9188, 0.6481]], "relaxed_in": "r²SCAN+rVV10", "starting_structure": "a measured one from the Crystallography Open Database"}, "values": {"sites": {"C1": {"Vzz_1e21_V_per_m2": -3.19, "asymmetry": 0.87}, "C2": {"Vzz_1e21_V_per_m2": 2.14, "asymmetry": 0.21}, "C3": {"Vzz_1e21_V_per_m2": -3.38, "asymmetry": 0.84}, "C4": {"Vzz_1e21_V_per_m2": 1.8, "asymmetry": 0.26}, "C5": {"Vzz_1e21_V_per_m2": -1.85, "asymmetry": 0.37}, "C6": {"Vzz_1e21_V_per_m2": 2.67, "asymmetry": 0.13}, "C7": {"Vzz_1e21_V_per_m2": 0.9, "asymmetry": 0.71}, "C8": {"Vzz_1e21_V_per_m2": 2.73, "asymmetry": 0.27}, "C9": {"Vzz_1e21_V_per_m2": 2.38, "asymmetry": 0.41}, "C10": {"Vzz_1e21_V_per_m2": 1.21, "asymmetry": 0.68}, "C11": {"Vzz_1e21_V_per_m2": 3.91, "asymmetry": 0.27}, "C12": {"Vzz_1e21_V_per_m2": 2.98, "asymmetry": 0.64}, "C13": {"Vzz_1e21_V_per_m2": 0.62, "asymmetry": 0.56}, "H1": {"Vzz_1e21_V_per_m2": 2.85, "asymmetry": 0.08, "isotope": "2H", "quadrupole_coupling_size_MHz": 0.197, "highest_NQR_line_MHz": 0.151}, "H2": {"Vzz_1e21_V_per_m2": 2.9, "asymmetry": 0.08, "isotope": "2H", "quadrupole_coupling_size_MHz": 0.2, "highest_NQR_line_MHz": 0.154}, "H3": {"Vzz_1e21_V_per_m2": 2.68, "asymmetry": 0.05, "isotope": "2H", "quadrupole_coupling_size_MHz": 0.185, "highest_NQR_line_MHz": 0.141}, "H4": {"Vzz_1e21_V_per_m2": 2.9, "asymmetry": 0.07, "isotope": "2H", "quadrupole_coupling_size_MHz": 0.2, "highest_NQR_line_MHz": 0.154}, "H5": {"Vzz_1e21_V_per_m2": 2.67, "asymmetry": 0.03, "isotope": "2H", "quadrupole_coupling_size_MHz": 0.185, "highest_NQR_line_MHz": 0.14}, "H6": {"Vzz_1e21_V_per_m2": 2.73, "asymmetry": 0.03, "isotope": "2H", "quadrupole_coupling_size_MHz": 0.189, "highest_NQR_line_MHz": 0.143}, "H7": {"Vzz_1e21_V_per_m2": 2.7, "asymmetry": 0.01, "isotope": "2H", "quadrupole_coupling_size_MHz": 0.187, "highest_NQR_line_MHz": 0.141}, "H8": {"Vzz_1e21_V_per_m2": 2.91, "asymmetry": 0.06, "isotope": "2H", "quadrupole_coupling_size_MHz": 0.201, "highest_NQR_line_MHz": 0.154}, "H9": {"Vzz_1e21_V_per_m2": 2.74, "asymmetry": 0.03, "isotope": "2H", "quadrupole_coupling_size_MHz": 0.19, "highest_NQR_line_MHz": 0.144}, "H10": {"Vzz_1e21_V_per_m2": 2.77, "asymmetry": 0.03, "isotope": "2H", "quadrupole_coupling_size_MHz": 0.191, "highest_NQR_line_MHz": 0.145}, "H11": {"Vzz_1e21_V_per_m2": 2.8, "asymmetry": 0.02, "isotope": "2H", "quadrupole_coupling_size_MHz": 0.193, "highest_NQR_line_MHz": 0.146}, "H12": {"Vzz_1e21_V_per_m2": 2.64, "asymmetry": 0.05, "isotope": "2H", "quadrupole_coupling_size_MHz": 0.183, "highest_NQR_line_MHz": 0.139}, "H13": {"Vzz_1e21_V_per_m2": 2.8, "asymmetry": 0.03, "isotope": "2H", "quadrupole_coupling_size_MHz": 0.193, "highest_NQR_line_MHz": 0.146}, "O": {"Vzz_1e21_V_per_m2": -23.7, "asymmetry": 0.86, "isotope": "17O", "quadrupole_coupling_size_MHz": 14.6, "highest_NQR_line_MHz": 3.96}, "N": {"Vzz_1e21_V_per_m2": -13.4, "asymmetry": 0.67, "isotope": "14N", "quadrupole_coupling_size_MHz": 6.62, "highest_NQR_line_MHz": 6.07}, "Cl1": {"Vzz_1e21_V_per_m2": 35.7, "asymmetry": 0.13, "Vzz_axis": "towards a neighbouring C", "isotope": "35Cl", "quadrupole_coupling_size_MHz": 70.5, "highest_NQR_line_MHz": 35.4}, "Cl2": {"Vzz_1e21_V_per_m2": 35.2, "asymmetry": 0.1, "Vzz_axis": "towards a neighbouring C", "isotope": "35Cl", "quadrupole_coupling_size_MHz": 69.5, "highest_NQR_line_MHz": 34.8}}}, "ground_state": {"method": "r²SCAN+rVV10", "program": "dft", "energy_above_hull_meV_per_atom": 304, "magnetic_order": "none"}, "notes_on_the_results": {"notes": ["By Löwdin's projections, Cl1's p orbital along the axis of Vzz holds 1.27 electrons, and the two across it 1.93 each on average; Cl2's p orbital along the axis of Vzz holds 1.27 electrons, and the two across it 1.94 each on average. These counts move charge from anions to cations, so they compare only between sites with like neighbours, and to about 0.03 electron. In our tests such counts followed large changes of a gradient, but not always those of about 10%.", "Where the asymmetry is near 1, Vzz's sign and axis say little."]}, "run_times": {"this_property": ["r²SCAN+rVV10 single point with electric field gradients (60 atoms, 72 k-points): 26 s on 16 vCPUs (AMD EPYC).", "r²SCAN+rVV10 single point (60 atoms, 72 k-points): 44 s on 16 vCPUs (AMD EPYC).", "Together these used 19 vCPU-minutes."]}}